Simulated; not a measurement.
{"formula": "Sr2OTe", "space_group": "P4/nmm", "property": "Seebeck coefficient against doping and temperature", "of": {"carriers": "holes"}, "method": {"name": "Boltzmann equation at a constant relaxation time, on HSE06's bands with spin–orbit coupling, as our own script fitted them to its levels and r²SCAN's", "program": "The DFT code and BoltzTraP2 26.3.1", "known_error": "In our only tests with gaps over 1 eV in r²SCAN, on three oxides and TiCoSb, whose gaps reach 2.2 eV, it fell short of all 14 measured coefficients, typically by a third. Our checks add no k-points between the lines that a note describes, so a value can occasionally be off by several times what they show, above all where many bands cross near an edge, as in a supercell."}, "notes": ["Each mass is that of one parabolic band with as many holes and the same conductivity or Seebeck coefficient.", "The values without an axis are for grains of all orientations side by side.", "While one sign of carrier conducts, the coefficient depends on how the relaxation time changes with energy, and not on its length. The second set of values has scattering in proportion to the density of states, which in doped crystals missed measurements by more, nearly always falling short, and sometimes had the wrong sign.", "The highest power factor is sought among the dopings of 10¹⁷ to 10²¹ per cm³ that give the coefficient the carriers' own sign, and leave the Fermi level within 0.5 eV of the gap.", "Doping only moves the Fermi level in the static crystal's bands, which is crude at 10²¹ per cm³. Phonon drag and polarons are left out, and whether the crystal can be so doped or so heated isn't calculated.", "The remaining notes are on the crystal's structure and ground state.", "The gap in r²SCAN+rVV10 is typically 20 to 30% too narrow, by our tests.", "With spin–orbit coupling a gap in r²SCAN+rVV10 is usually too narrow, so it needn't be nearer the real one than the gap without."], "structure": {"origin_choice": 2, "cell": {"a": 4.76, "c": 9.461}, "sites": [["Sr", "2a", 0.75, 0.25, 0], ["Sr", "2c", 0.25, 0.25, 0.3312], ["O", "2c", 0.25, 0.25, 0.0826], ["Te", "2c", 0.25, 0.25, 0.6928]], "relaxed_in": "r²SCAN+rVV10", "starting_structure": "a calculated one, made by putting other elements into a structure from the Materials Project or the Crystallography Open Database and relaxing it with the learned potential PET-OMat"}, "values": {"net_doping_per_cm3": [1e+18, 1e+19, 1e+20, 1e+21], "seebeck_coefficient_microvolt_per_K": {"300 K": [549, 351, 161, 39], "600 K": [627, 429, 234, 82], "900 K": [680, 482, 287, 120]}, "seebeck_coefficient_with_scattering_by_density_of_states_microvolt_per_K": {"300 K": [497, 303, 129, 9], "600 K": [582, 384, 191, 31], "900 K": [627, 429, 233, 59]}, "seebeck_coefficient_by_axis_microvolt_per_K": {"a": {"300 K": [557, 358, 161, 36], "600 K": [625, 427, 231, 81], "900 K": [677, 479, 284, 120]}, "c": {"300 K": [530, 335, 160, 43], "600 K": [631, 434, 242, 84], "900 K": [686, 488, 293, 119]}}, "conductivity_over_relaxation_time_1e18_per_ohm_m_s": {"300 K": [0.036, 0.36, 3.5, 25], "600 K": [0.032, 0.32, 3.1, 24], "900 K": [0.028, 0.28, 2.7, 22]}, "conductivity_over_relaxation_time_by_axis_1e18_per_ohm_m_s": {"a": {"300 K": [0.037, 0.38, 3.8, 25], "600 K": [0.034, 0.34, 3.3, 24], "900 K": [0.029, 0.29, 2.8, 22]}, "c": {"300 K": [0.034, 0.33, 2.9, 25], "600 K": [0.028, 0.28, 2.7, 23], "900 K": [0.026, 0.25, 2.5, 21]}}, "fermi_level_below_the_valence_band_top_eV": {"300 K": [-0.1, -0.03, 0.04, 0.22], "600 K": [-0.25, -0.13, 0.0, 0.21], "900 K": [-0.43, -0.25, -0.07, 0.18]}, "conductivity_mass_in_electron_masses": {"300 K": [0.78, 0.78, 0.8, 1.1], "600 K": [0.88, 0.88, 0.91, 1.2], "900 K": [1.0, 1.0, 1.0, 1.3]}, "seebeck_mass_in_electron_masses": {"300 K": [1.5, 1.5, 1.5, 1.3], "600 K": [1.4, 1.4, 1.4, 1.4], "900 K": [1.4, 1.4, 1.4, 1.5]}, "highest_power_factor_over_relaxation_time_1e10_W_per_m_K2_s": {"300 K": 9.1, "600 K": 19, "900 K": 33}, "doping_at_that_power_factor_per_cm3": {"300 K": 1e+20, "600 K": 3e+20, "900 K": 6e+20}, "seebeck_coefficient_at_that_power_factor_microvolt_per_K": {"300 K": 161, "600 K": 159, "900 K": 150}, "gap_of_these_bands_eV": 2.58}, "ground_state": {"method": "r²SCAN+rVV10", "program": "dft", "energy_above_hull_meV_per_atom": 1, "magnetic_order": "none"}, "notes_on_the_results": {"notes": ["The bands are r²SCAN's, corrected by a fit to HSE06's own levels at 53 k-points. Near the edges the fit misses a point that is left out of it by about 5 meV, on average.", "The bands have a gap of 2.58 eV, against a gap of 2.19 eV in r²SCAN with spin–orbit coupling.", "Within 0.3 eV of their top, the valence bands have maxima at Γ (one valley), at Γ (one valley, 0.02 eV lower) and at Γ (one valley, 0.29 eV lower).", "The sums count the calculated bands' states within 1.2 eV of the band edges, with BoltzTraP2's limit on the Fermi function's argument (fd._FD_XMAX) set to 60. For the second set, our script finds the mean squared velocity at each energy in bins of 0.005 meV, on up to eight randomly shifted k-meshes.", "BoltzTraP2 interpolated the bands from 293 k-points that symmetry leaves distinct, and misses further points near the edges by about 1 meV. The crystal's lattice planes lie up to 9.5 Å apart, so each k-point near a band edge was put on a line of 12 across the zone, at right angles to those planes. As a check, the sums were repeated with lines of half as many, and with a Fourier series that is smoother from one line to the next, each time with other random shifts. That changes the given tables of Seebeck coefficients and conductivities by 5% or less, with a coefficient's size taken as at least 86 μV/K and at most 500."]}, "run_times": {"this_property": ["r²SCAN single point, 2 runs (8 atoms): 8 s (75 k-points) and 10 s (192 k-points) on 4 vCPUs (AMD EPYC).", "r²SCAN single point with band energies, 2 runs (8 atoms, 75 k-points): 7 s (bands at 3 k-points) and 12 s (bands at 45 k-points) on 4 vCPUs (AMD EPYC).", "r²SCAN+SOC single point with band energies, 3 runs (8 atoms, 75 k-points): from 10 s (bands at 30 k-points) to 18 s (bands at 64 k-points) on 16 vCPUs (AMD EPYC), summing to 44 s.", "r²SCAN+SOC single point with band energies, 2 runs (8 atoms, 75 k-points): 12 s (bands at 6 k-points) and 13 s (bands at 2 k-points) on 4 vCPUs (AMD EPYC).", "Gaussian-process model of a hybrid's correction to the bands, 3 runs: 1 to 2 s each on 4 vCPUs (Intel Xeon), summing to 4 s.", "HSE06+SOC single point with band energies, 2 runs (8 atoms, 18 k-points, light settings): 82 s (bands at 27 k-points) and 93 s (bands at 20 k-points) on 16 vCPUs (AMD EPYC).", "r²SCAN+SOC single point with band energies, 2 runs (8 atoms, 75 k-points, bands at 100 k-points): 28 to 30 s each on 16 vCPUs (Intel Xeon).", "BoltzTraP2, band interpolation and Boltzmann transport, 3 runs (8 atoms, 8 bands): from 6 s (202 irreducible k-points) to 8 s (293 irreducible k-points) on 4 vCPUs (AMD EPYC), summing to 21 s.", "BoltzTraP2, band interpolation and search for valleys (8 atoms, 8 bands, 99 irreducible k-points): 1 s on 4 vCPUs (AMD EPYC).", "Together these used 80 vCPU-minutes."]}}